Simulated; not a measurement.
{"formula": "C4H6F4O2", "space_group": "P2_1/c", "property": "electric field gradients and quadrupole couplings", "method": {"name": "r²SCAN+rVV10", "program": "dft", "known_error": "In our tests on 74 crystals, 83 quadrupole couplings of various elements lay typically 10% from the measured ones, and within 25% four times in five, though small ones can be far off."}, "notes": ["The gradients are for atoms at rest. Vzz is the tensor's principal value of largest size. A coupling is the size of eQVzz/h, for the isotope's tabulated quadrupole moment Q (Stone, IAEA, INDC(NDS)-0833, 2021). A site's number counts its element's sites in the structure's order.", "Our tests had no ²H. Where water or a CH₃, NH₃ or NH₄ group turns, a measured coupling is an average, and can be far smaller.", "The remaining notes are on the crystal's structure and ground state.", "In a crystal of molecules, the gap in r²SCAN+rVV10 was typically 35 to 45% narrower than by G₀W₀ in our tests."], "caution": "Some of these results are doubtful; see the notes after them.", "values": {"sites": {"C1": {"Vzz_1e21_V_per_m2": 3.6, "asymmetry": 0.5}, "C2": {"Vzz_1e21_V_per_m2": -5.3, "asymmetry": 0.69}, "C3": {"Vzz_1e21_V_per_m2": 3.52, "asymmetry": 0.58}, "C4": {"Vzz_1e21_V_per_m2": -5.19, "asymmetry": 0.69}, "H1": {"Vzz_1e21_V_per_m2": 3.14, "asymmetry": 0.17, "isotope": "2H", "quadrupole_coupling_size_MHz": 0.217, "highest_NQR_line_MHz": 0.172}, "H2": {"Vzz_1e21_V_per_m2": 3.11, "asymmetry": 0.16, "isotope": "2H", "quadrupole_coupling_size_MHz": 0.215, "highest_NQR_line_MHz": 0.17}, "H3": {"Vzz_1e21_V_per_m2": 2.64, "asymmetry": 0.06, "isotope": "2H", "quadrupole_coupling_size_MHz": 0.183, "highest_NQR_line_MHz": 0.14}, "H4": {"Vzz_1e21_V_per_m2": 2.66, "asymmetry": 0.07, "isotope": "2H", "quadrupole_coupling_size_MHz": 0.184, "highest_NQR_line_MHz": 0.141}, "H5": {"Vzz_1e21_V_per_m2": 2.62, "asymmetry": 0.06, "isotope": "2H", "quadrupole_coupling_size_MHz": 0.181, "highest_NQR_line_MHz": 0.138}, "H6": {"Vzz_1e21_V_per_m2": 2.65, "asymmetry": 0.08, "isotope": "2H", "quadrupole_coupling_size_MHz": 0.183, "highest_NQR_line_MHz": 0.141}, "O1": {"Vzz_1e21_V_per_m2": 16.1, "asymmetry": 0.99, "isotope": "17O", "quadrupole_coupling_size_MHz": 9.95, "highest_NQR_line_MHz": 2.64}, "O2": {"Vzz_1e21_V_per_m2": 16.1, "asymmetry": 0.98, "isotope": "17O", "quadrupole_coupling_size_MHz": 9.95, "highest_NQR_line_MHz": 2.64}, "F1": {"Vzz_1e21_V_per_m2": 27.2, "asymmetry": 0.09}, "F2": {"Vzz_1e21_V_per_m2": 27.5, "asymmetry": 0.12}, "F3": {"Vzz_1e21_V_per_m2": 27.3, "asymmetry": 0.08}, "F4": {"Vzz_1e21_V_per_m2": 27.8, "asymmetry": 0.13}}}, "structure": {"cell": {"a": 5.25, "b": 8.465, "c": 12.267, "beta": 99.87}, "sites": [["C", "4e", 0.0509, 0.2421, 0.0412], ["C", "4e", 0.2372, 0.738, 0.9969], ["C", "4e", 0.3295, 0.6305, 0.6925], ["C", "4e", 0.336, 0.7229, 0.1221], ["H", "4e", 0.0025, 0.6345, 0.7492], ["H", "4e", 0.077, 0.1253, 0.1807], ["H", "4e", 0.1172, 0.1367, 0.003], ["H", "4e", 0.1495, 0.1555, 0.5142], ["H", "4e", 0.429, 0.6611, 0.7754], ["H", "4e", 0.4398, 0.5377, 0.6599], ["O", "4e", 0.0748, 0.5767, 0.6918], ["O", "4e", 0.1046, 0.2349, 0.158], ["F", "4e", 0.1977, 0.6035, 0.1599], ["F", "4e", 0.3159, 0.606, 0.9481], ["F", "4e", 0.3668, 0.6376, 0.4596], ["F", "4e", 0.4133, 0.1741, 0.365]], "relaxed_in": "r²SCAN+rVV10", "starting_structure": "a measured one from the Crystallography Open Database"}, "ground_state": {"method": "r²SCAN+rVV10", "program": "dft", "energy_above_hull_meV_per_atom": 243, "magnetic_order": "none"}, "notes_on_the_results": {"notes": ["By Löwdin's projections, O1's p orbital along the axis of Vzz holds 1.33 electrons, and the two across it 1.79 each on average; O2's p orbital along the axis of Vzz holds 1.32 electrons, and the two across it 1.79 each on average. These counts move charge from anions to cations, so they compare only between sites with like neighbours, and to about 0.03 electron. In our tests such counts followed large changes of a gradient, but not always those of about 10%.", "Where the asymmetry is near 1, Vzz's sign and axis say little.", "The remaining notes are on the crystal's structure and ground state.", "Its volume ends 7% smaller than in the measured structure from which it began. The calculation leaves out thermal and zero-point expansion."]}, "run_times": {"this_property": ["r²SCAN+rVV10 single point with electric field gradients (64 atoms, 72 k-points): 17 s on 16 vCPUs (AMD EPYC).", "r²SCAN+rVV10 single point (64 atoms, 72 k-points): 24 s on 16 vCPUs (AMD EPYC).", "Together these used 11 vCPU-minutes."]}}